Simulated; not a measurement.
{"material": "amorphous SiO₂/largely crystalline HfO₂ with an oxide layer of 50% Be and 50% Cs", "family": "dipole layers between amorphous silica and largely crystalline hafnia", "design": {"dopant": "Cs", "codopant": "Be", "share": 50}, "added_cations_1e14_per_cm2": {"Be": 3.63, "Cs": 3.63}, "method": "Learned potentials made this structure. NEP89 quenched the two films, and PET-MAD relaxed them, and then, with every mass set to 25 u, melted the middle of the stack at 5000 K, held it at 3200 K for 4.5 ps, cooled it to 1400 K in 9 ps and then to 100 K, and relaxed it. r²SCAN at 500 eV (PAW, Γ point, dipole correction) then relaxed it for up to 12 steps, towards 0.12 eV/Å. Atoms tagged 0 stayed where the potentials put them, and those tagged 2 moved as one body. The undoped stacks' and crystalline oxides' values were calculated beforehand in the DFT code, with the same PAW files. A threshold shift is the vacuum step of a blank, which is the same stack with a layer of HfO₂, less this stack's.", "check_against_measurements": "This method missed its check: for six elements, differences between mean shifts were 0.32 V off, where 0.25 was allowed and predicting no change gives 0.44. That supports a large change's direction, and not its size. The other quantities are unchecked. No measured shift was compared for Be. No measured shift was compared for Cs.", "limits": "There is no silicon channel, gate metal or fixed charge, and the layer was put at the interface by hand. The potentials have no explicit long-range electrostatics. PET-MAD's energies favour large dipoles more than r²SCAN's do, so it probably exaggerates differences between layers. The slab's free faces can set its gap. The melt's height is fixed by an assumed volume for each oxide, which the added thickness mostly repeats.", "note": "This is one small glass. Its step scatters from glass to glass by 0.6 to 1.2 V, depending on the layer, so only the mean of many is a prediction. A state's shares are as the DFT code divides it among the atoms, and another division would give other shares.", "zero_of_the_shifts": "The blank only adds HfO₂ to HfO₂, which should shift nothing, yet its vacuum step lies 0.26 ± 0.05 V from that of the stack with no layer, for an unknown cause. So the zero of these shifts is unsure by about that much, and those from the blank were mostly more negative than the measured ones.", "threshold_shift_of_all_cells_V": {"mean": -1.373, "standard_error": 0.101, "cells": 124, "mean_from_the_stack_with_no_layer": -1.105}, "r2SCAN": {"vacuum_step_hafnia_less_silica_eV": -1.484, "slab_gap_eV": 3.264, "highest_filled_state_shares": {"O": 0.9, "Si": 0.06, "Hf": 0.0, "Cs": 0.04, "Be": 0.0}, "lowest_empty_state_shares": {"O": 0.39, "Si": 0.0, "Hf": 0.61, "Cs": 0.0, "Be": 0.0}, "threshold_shift_V": 0.254, "largest_force_left_eV_per_angstrom": 0.095, "dopants": {"Be": {"effective_coordination_number": 3.09, "oxygen_bond_angstrom": 1.571, "share_of_its_oxygens_on_Si": 0.44, "share_of_its_oxygens_on_Hf": 0.44}, "Cs": {"effective_coordination_number": 5.46, "oxygen_bond_angstrom": 3.098, "share_of_its_oxygens_on_Si": 0.83, "share_of_its_oxygens_on_Hf": 0.17}}, "Si_O_Si_bridges": 43, "oxygens_on_one_Si": 10, "O_O_bonds": 0}, "structure_from_the_learned_potentials": {"cell_angstrom": [10.5, 10.5, 29.0], "elements": "O Si O O Si Si O O O O O Si O Si O Si O O Si O O O O Si Si O Si O Si O Si O O O Si Si O O Si O O O Si O Si O Si Si Si O O O Si Si O O O Si O O O O O O O Si O O O O O O O O O Hf Hf O O O O O O O O Hf O O O O O O O Hf O O O O O O Hf Hf O O O O Hf O Hf Hf O O O Hf Hf O O O O Hf O O O Hf O Hf O O O Hf Hf Hf O Hf O Hf O Hf Hf Hf Hf O O Hf Cs Cs Cs Be Be Cs Be O O Be O O O O", "tags": "10000011001001100010110110111100101010111001000100110000111000100000101021221112222212211222121221111221111112211112122111212222222222111122111111111111111111", "positions_angstrom": [[8.39, 9.371, 9.572], [5.124, 1.172, 6.214], [5.323, 3.706, 8.552], [8.865, 1.651, 5.917], [7.66, 2.62, 6.436], [10.136, 1.412, 6.887], [5.365, 1.358, 12.838], [4.174, 0.277, 10.436], [8.237, 4.099, 6.183], [4.528, 6.225, 8.558], [4.91, 6.397, 15.291], [8.641, 9.618, 8.044], [7.549, 8.554, 5.192], [6.563, 6.161, 15.455], [8.454, 9.395, 14.143], [0.167, 6.698, 8.578], [8.772, 8.165, 7.342], [3.753, 8.69, 9.019], [3.01, 10.131, 9.491], [9.89, 0.076, 7.765], [9.871, 3.48, 10.558], [3.644, 2.571, 11.47], [0.75, 8.021, 7.782], [8.438, 9.339, 12.605], [3.852, 6.45, 16.555], [2.434, 0.303, 8.078], [7.316, 8.805, 10.619], [7.2, 10.06, 11.675], [2.521, 3.465, 10.806], [3.299, 4.617, 9.985], [5.025, 7.752, 8.602], [9.002, 6.321, 5.373], [6.046, 1.98, 10.32], [10.246, 2.674, 7.915], [0.36, 0.355, 11.239], [6.013, 2.256, 8.749], [9.978, 9.778, 12.032], [3.163, 4.462, 7.154], [0.069, 2.483, 9.482], [1.482, 4.072, 11.925], [6.141, 8.012, 9.798], [3.552, 1.296, 5.834], [1.809, 5.321, 6.852], [7.49, 5.751, 14.183], [9.44, 5.14, 6.402], [1.423, 5.681, 8.405], [2.34, 0.419, 6.468], [0.001, 3.321, 12.095], [8.935, 7.883, 5.733], [7.305, 10.165, 7.319], [1.731, 10.126, 10.595], [0.466, 1.707, 12.253], [4.047, 4.688, 8.546], [1.264, 8.144, 6.232], [5.156, 1.198, 7.852], [0.493, 4.634, 6.132], [8.083, 7.895, 11.755], [4.85, 1.474, 11.361], [10.109, 1.021, 9.98], [9.471, 5.82, 7.879], [0.996, 1.225, 6.062], [10.416, 8.448, 5.329], [7.08, 7.427, 16.377], [2.024, 6.709, 5.986], [6.22, 2.295, 5.724], [6.49, 9.203, 6.271], [7.465, 2.416, 8.04], [5.609, 8.139, 7.126], [10.305, 6.983, 10.065], [2.268, 9.375, 5.945], [1.675, 2.63, 9.697], [5.518, 10.246, 5.536], [4.517, 4.876, 23.758], [2.956, 2.244, 17.161], [7.001, 10.125, 21.99], [8.476, 3.125, 23.377], [9.585, 6.757, 19.621], [4.927, 6.368, 17.886], [7.154, 3.091, 14.143], [1.751, 3.122, 21.992], [4.519, 8.374, 23.755], [6.998, 3.126, 21.995], [9.723, 3.134, 21.79], [4.519, 1.375, 23.755], [2.803, 5.199, 16.638], [5.886, 4.876, 22.285], [4.476, 10.127, 21.798], [5.193, 2.533, 15.421], [8.472, 1.289, 19.706], [1.751, 6.622, 21.994], [2.077, 1.37, 23.805], [9.771, 1.377, 23.744], [2.958, 10.108, 18.102], [0.638, 4.872, 22.277], [0.205, 6.679, 17.946], [7.331, 8.376, 23.806], [2.076, 4.87, 23.807], [2.932, 7.77, 16.753], [3.164, 8.528, 19.976], [5.685, 1.349, 20.125], [1.791, 1.28, 18.375], [0.641, 8.371, 22.274], [4.472, 6.627, 21.799], [0.418, 8.364, 20.084], [8.214, 10.052, 17.885], [0.452, 1.338, 20.119], [6.996, 1.286, 18.3], [2.397, 6.467, 19.083], [7.022, 8.43, 18.184], [0.641, 1.371, 22.274], [7.332, 1.374, 23.805], [5.322, 3.006, 18.033], [5.675, 8.275, 19.957], [9.588, 10.102, 19.533], [4.252, 2.981, 19.749], [2.077, 8.373, 23.805], [0.036, 4.905, 20.033], [7.0, 6.625, 21.995], [1.754, 10.123, 21.988], [1.495, 4.895, 18.144], [2.652, 4.003, 19.449], [6.69, 4.746, 16.34], [9.77, 4.878, 23.751], [9.686, 2.993, 19.676], [9.771, 8.374, 23.746], [8.477, 6.623, 23.378], [4.471, 3.13, 21.8], [9.724, 6.626, 21.789], [7.329, 4.875, 23.808], [3.222, 3.121, 23.384], [8.477, 10.124, 23.375], [5.888, 1.374, 22.283], [9.727, 10.126, 21.789], [3.223, 10.121, 23.381], [0.483, 10.104, 18.047], [6.572, 4.804, 18.333], [5.732, 10.104, 18.093], [4.208, 6.757, 19.783], [3.223, 6.621, 23.384], [5.889, 8.376, 22.283], [4.36, 10.142, 19.6], [7.512, 2.191, 16.712], [5.39, 4.901, 20.097], [1.831, 8.401, 18.386], [7.715, 5.329, 10.452], [9.684, 1.199, 15.23], [1.994, 7.161, 11.683], [6.7, 3.106, 15.708], [5.799, 2.256, 14.001], [9.952, 7.217, 15.096], [8.02, 4.284, 13.793], [3.126, 1.315, 19.909], [7.767, 6.366, 18.741], [4.352, 2.587, 16.661], [0.399, 3.054, 18.047], [7.922, 3.637, 19.071], [9.494, 3.983, 13.134], [8.409, 8.463, 19.759]]}, "structure_after_r2SCAN": {"cell_angstrom": [10.5, 10.5, 29.0], "elements": "O Si O O Si Si O O O O O Si O Si O Si O O Si O O O O Si Si O Si O Si O Si O O O Si Si O O Si O O O Si O Si O Si Si Si O O O Si Si O O O Si O O O O O O O Si O O O O O O O O O Hf Hf O O O O O O O O Hf O O O O O O O Hf O O O O O O Hf Hf O O O O Hf O Hf Hf O O O Hf Hf O O O O Hf O O O Hf O Hf O O O Hf Hf Hf O Hf O Hf O Hf Hf Hf Hf O O Hf Cs Cs Cs Be Be Cs Be O O Be O O O O", "tags": "10000011001001100010110110111100101010111001000100110000111000100000101021221112222212211222121221111221111112211112122111212222222222111122111111111111111111", "positions_angstrom": [[8.336, 9.409, 9.574], [5.124, 1.172, 6.214], [5.323, 3.706, 8.552], [8.865, 1.651, 5.917], [7.66, 2.62, 6.436], [10.136, 1.412, 6.887], [5.338, 0.934, 12.714], [4.138, 0.312, 10.323], [8.237, 4.099, 6.183], [4.528, 6.225, 8.558], [5.217, 4.813, 15.366], [8.641, 9.618, 8.044], [7.549, 8.554, 5.192], [6.853, 4.731, 15.539], [8.864, 8.605, 14.082], [0.167, 6.698, 8.578], [8.772, 8.165, 7.342], [3.753, 8.69, 9.019], [3.007, 10.085, 9.439], [9.89, 0.076, 7.765], [9.996, 3.288, 10.664], [3.818, 2.59, 11.461], [0.75, 8.021, 7.782], [8.656, 8.877, 12.576], [4.192, 4.793, 16.629], [2.434, 0.303, 8.078], [7.377, 8.663, 10.628], [7.356, 9.73, 11.882], [2.62, 3.389, 10.8], [3.3, 4.604, 9.986], [5.025, 7.752, 8.602], [9.002, 6.321, 5.373], [6.116, 1.911, 10.307], [10.246, 2.674, 7.915], [0.442, 0.128, 11.159], [6.013, 2.256, 8.749], [10.074, 9.556, 11.962], [3.163, 4.462, 7.154], [0.158, 2.39, 9.476], [1.602, 3.872, 11.989], [6.134, 7.976, 9.808], [3.552, 1.296, 5.834], [1.809, 5.321, 6.852], [7.63, 4.578, 14.149], [9.44, 5.14, 6.402], [1.423, 5.681, 8.405], [2.34, 0.419, 6.468], [0.219, 2.968, 12.141], [8.935, 7.883, 5.733], [7.305, 10.165, 7.319], [1.769, 9.901, 10.512], [0.756, 1.396, 12.186], [4.047, 4.688, 8.546], [1.264, 8.144, 6.232], [5.156, 1.198, 7.852], [0.493, 4.634, 6.132], [8.206, 7.592, 11.559], [4.886, 1.377, 11.295], [10.222, 0.907, 9.947], [9.471, 5.82, 7.879], [0.996, 1.225, 6.062], [10.416, 8.448, 5.329], [7.36, 5.98, 16.468], [2.024, 6.709, 5.986], [6.22, 2.295, 5.724], [6.49, 9.203, 6.271], [7.465, 2.416, 8.04], [5.609, 8.139, 7.126], [10.354, 6.974, 10.07], [2.268, 9.375, 5.945], [1.772, 2.561, 9.675], [5.518, 10.246, 5.536], [5.006, 3.21, 23.779], [3.475, 0.632, 17.243], [7.491, 8.459, 22.012], [8.966, 1.46, 23.398], [10.037, 5.12, 19.652], [5.291, 4.656, 17.929], [7.574, 1.868, 14.149], [2.241, 1.456, 22.013], [5.008, 6.708, 23.776], [7.488, 1.461, 22.016], [10.213, 1.468, 21.811], [5.009, -0.291, 23.776], [3.182, 3.524, 16.679], [6.376, 3.21, 22.306], [4.966, 8.462, 21.819], [5.623, 1.219, 15.445], [8.951, -0.334, 19.72], [2.241, 4.956, 22.015], [2.566, -0.296, 23.826], [10.261, -0.288, 23.765], [3.44, 8.474, 18.135], [1.127, 3.207, 22.298], [0.618, 5.02, 17.969], [7.82, 6.711, 23.827], [2.565, 3.204, 23.828], [3.3, 6.125, 16.793], [3.648, 6.88, 19.987], [6.178, -0.273, 20.14], [2.284, -0.365, 18.402], [1.13, 6.706, 22.295], [4.962, 4.962, 21.82], [0.882, 6.713, 20.111], [8.691, 8.44, 17.929], [0.935, -0.316, 20.141], [7.487, -0.298, 18.285], [2.811, 4.85, 19.131], [7.469, 6.857, 18.299], [1.131, -0.294, 22.295], [7.821, -0.291, 23.826], [5.816, 1.421, 18.054], [6.131, 6.618, 19.987], [10.062, 8.47, 19.559], [4.735, 1.358, 19.769], [2.566, 6.708, 23.826], [0.509, 3.256, 20.061], [7.49, 4.959, 22.016], [2.243, 8.457, 22.01], [1.916, 3.274, 18.211], [3.173, 2.442, 19.504], [7.202, 3.311, 16.36], [10.259, 3.212, 23.772], [10.161, 1.345, 19.708], [10.261, 6.708, 23.767], [8.967, 4.958, 23.399], [4.961, 1.465, 21.821], [10.214, 4.96, 21.81], [7.819, 3.209, 23.829], [3.711, 1.455, 23.405], [8.967, 8.458, 23.396], [6.378, -0.291, 22.304], [10.217, 8.46, 21.81], [3.713, 8.456, 23.402], [0.954, 8.459, 18.069], [7.063, 3.196, 18.354], [6.204, 8.521, 18.144], [4.633, 5.079, 19.819], [3.713, 4.956, 23.405], [6.379, 6.71, 22.304], [4.828, 8.514, 19.633], [7.95, 0.642, 16.68], [5.912, 3.254, 20.133], [2.28, 6.778, 18.427], [7.722, 5.044, 10.559], [10.336, 0.358, 15.128], [2.041, 7.057, 11.67], [7.17, 1.638, 15.716], [6.098, 1.292, 13.971], [10.057, 6.25, 15.106], [8.272, 3.194, 13.836], [3.604, -0.309, 19.946], [8.219, 4.77, 18.77], [4.829, 1.098, 16.709], [0.887, 1.403, 18.09], [8.42, 1.997, 19.039], [9.759, 3.327, 13.331], [8.886, 6.846, 19.83]]}, "run_times": ["melt and quench of 2 cells with the learned potential PET-MAD, 64 runs (158 atoms): 2,095 to 4,221 s each on 4 vCPUs (AMD EPYC, Intel Xeon).", "r²SCAN relaxation, 125 runs (158 atoms): 93 to 1,151 s each on 16 vCPUs (AMD EPYC, Intel Xeon).", "HSE06 single point, 4 runs (158 atoms): 336 to 896 s each on 16 vCPUs (AMD EPYC, Intel Xeon)."]}